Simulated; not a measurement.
{"formula": "CaPtF6", "space_group": "P-31c", "property": "surface energy and band edges", "of": {"face": "(1 1 -2 0)", "termination": "F, with 2 F at 0.78 Å beneath it as cut"}, "method": {"name": "r²SCAN on a slab, with HSE06 for the band edges that are marked so", "program": "dft", "known_error": "In our tests on ten faces, ionisation energies were on average 0.4 eV off in HSE06 and 0.8 in r²SCAN, and up to 1.1 and 1.7 too low (MgO), and seven faces' affinities 0.3 and 0.4 eV off on average, and up to 0.9 and 1.2; the surface energy is untested."}, "notes": ["The band edges are the crystal's own, and leave out the face's states in the gap.", "The cut isn't flat, but goes round some atoms.", "The cut breaks 8.9 Ca–F (2.27 Å) bonds per nm², for the two new faces together.", "The slab is bare and stoichiometric. A learned potential (PET-OMat) chose its cut and starting positions, from which r²SCAN relaxed it, with its middle held. A reconstruction may have been missed.", "The remaining notes are on the crystal's structure and ground state.", "In our tests on compounds of Rh, Ir, Pd, Pt or Au with oxygen or a halogen, the gap in r²SCAN was typically 30 to 50% narrower than HSE06's, which may itself be too wide.", "With spin–orbit coupling a gap in r²SCAN is usually too narrow, so it needn't be nearer the real one than the gap without."], "caution": "Some of these results are doubtful; see the notes after them.", "structure": {"cell": {"a": 5.175, "c": 9.996}, "sites": [["Ca", "2c", "1/3", "2/3", 0.25], ["Pt", "2b", 0, 0, 0], ["F", "12i", -0.0024, 0.3013, 0.1148]], "relaxed_in": "r²SCAN", "starting_structure": "a calculated one from the Alexandria database", "slab": {"atoms": 96, "thickness_A": 15.5, "surface_cell": {"a": 8.96, "b": 10.0, "gamma": 90.0}}}, "values": {"surface_energy_J_per_m2": 0.41, "ionisation_energy_eV": 8.15, "electron_affinity_eV": 4.99, "ionisation_energy_hse06_eV": 9.38, "electron_affinity_hse06_eV": 4.51, "gap_at_face_eV": 2.78, "filled_surface_states_above_valence_top_eV": 0.26, "empty_surface_states_below_conduction_bottom_eV": 0.11, "tensile_surface_stress_averaged_over_directions_N_per_m": -0.3, "outer_atoms_move_out_from_slab_middle_A": {"F": -0.78}}, "ground_state": {"method": "r²SCAN", "program": "dft", "energy_above_hull_meV_per_atom": 0, "magnetic_order": "none"}, "notes_on_the_results": {"notes": ["Relaxing moves F atoms by up to 1.1 Å, so the values are of a face that has rearranged, and may no longer end as it was cut.", "The values leave out spin–orbit coupling, which takes the crystal's gap from 3.16 to 2.99 eV, and can move both band edges."]}, "run_times": {"this_property": ["The learned potential PET-OMat, first guess at the structure, which DFT may not use (16 atoms): 9 s on 4 vCPUs (AMD EPYC).", "The learned potential PET-OMat, screening and relaxations of candidate slabs, 3 runs (at most 128 atoms): from 3.6 min (1 face) to 14 min (14 faces) on 16 vCPUs, summing to 22 min.", "r²SCAN relaxation in a fixed cell, 5 runs (cell with vacuum): from 52 s (64 atoms, 4 k-points, 5 steps) to 2.3 min (96 atoms, 8 k-points, 7 steps) on 16 vCPUs (Intel Xeon), summing to 8.0 min.", "r²SCAN single point, 8 runs: from 12 s (32 atoms, 36 k-points) to 73 s (96 atoms, 6 k-points, cell with vacuum) on 16 vCPUs (Intel Xeon), summing to 6.1 min.", "r²SCAN single point, 2 runs (16 atoms): 9 s (64 k-points) and 16 s (90 k-points) on 4 vCPUs (Intel Xeon).", "r²SCAN single point with band energies, 2 runs (96 atoms, cell with vacuum): 3.2 min (9 k-points, bands at 14 k-points) and 3.6 min (8 k-points, bands at 22 k-points) on 16 vCPUs (Intel Xeon).", "r²SCAN single point with band energies, 2 runs (16 atoms, bands at 1 k-point): 6 s (32 k-points) and 13 s (48 k-points) on 4 vCPUs (Intel Xeon).", "HSE06 single point (16 atoms, 32 k-points): 14 s on 16 vCPUs (AMD EPYC).", "HSE06 single point, 2 runs (64 atoms, cell with vacuum): 2.3 min (3 k-points) and 4.1 min (4 k-points) on 16 vCPUs (Intel Xeon).", "Together these used 13 vCPU-hours.", "These runs were for 3 cuts of its faces together."]}}